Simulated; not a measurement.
{"formula": "Na4TbY3Te8", "space_group": "R-3m", "property": "effective masses", "method": {"name": "r²SCAN+rVV10 without spin–orbit coupling or phonons, as the bare bands' conductivity masses, averaged over each edge's carriers at 300 K", "program": "Our DFT code and BoltzTraP2 26.3.1", "known_error": "We have no test with 4f electrons in the core, and in our tests against HSE06 with spin–orbit coupling, r²SCAN's mean masses were 8% off for the electrons of 12 semiconductors and 13% off for the holes of nine, which were mostly too light."}, "notes": ["A carrier's mass is the harmonic mean over directions.", "The distance to the next band is the least at one k-point, among the states within 0.1 eV of the edge.", "Spin–orbit coupling on its heavy atoms can change the masses markedly.", "Real 4f levels, which are left out, can lie within the gap, and then take the place of a band edge.", "Spin–orbit coupling splits a degenerate valence top, and can make the holes' density-of-states mass lighter.", "The calculated cell is nearly 4 copies of a smaller one. That folds the bands, so the next band can be the same one, brought from another wavevector.", "The remaining notes are on the crystal's structure and ground state.", "Tb is calculated as trivalent, with its 4f electrons held in the core, so their moment and levels are left out. Its PAW file is pslibrary's, regenerated with an added f projector that was set by agreement with VASP.", "The gap in r²SCAN+rVV10 is typically 20 to 30% too narrow, by our tests.", "With spin–orbit coupling a gap in r²SCAN+rVV10 is usually too narrow, so it needn't be nearer the real one than the gap without.", "The ground state's values with spin–orbit coupling are our DFT code's without it, plus the changes that VASP finds in r²SCAN, since our DFT code can't add it with our PAW files that hold 4f electrons in the core."], "caution": "The crystal's structure or ground state is in some doubt; see the notes after the results.", "values": {"electron_mass_mₑ": 0.47, "electron_masses_by_direction_mₑ": {"in the ab plane": 0.41, "along c": 0.64}, "electron_density_of_states_mass_mₑ": 1.3, "effective_density_of_conduction_states_at_300_K_per_cm3": 3.5e+19, "distance_to_the_next_conduction_band_eV": 0.0, "hole_mass_mₑ": 0.53, "hole_masses_by_direction_mₑ": {"in the ab plane": 0.38, "along c": 2.4}, "hole_density_of_states_mass_mₑ": 1.1, "effective_density_of_valence_states_at_300_K_per_cm3": 2.8e+19, "distance_to_the_next_valence_band_eV": 0.0}, "structure": {"cell": {"a": 8.796, "c": 22.287}, "sites": [["Na", "3a", 0, 0, 0], ["Na", "9e", 0.5, 0, 0], ["Tb", "3b", 0, 0, 0.5], ["Y", "9d", 0.5, 0, 0.5], ["Te", "6c", 0, 0, 0.2453], ["Te", "18h", 0.1665, 0.8335, 0.088]], "relaxed_in": "r²SCAN+rVV10", "starting_structure": "a calculated one from the Alexandria database"}, "ground_state": {"method": "r²SCAN+rVV10", "program": "our DFT code", "energy_above_hull_meV_per_atom": 0, "magnetic_order_without_4f_moments": "none"}, "notes_on_the_results": {"notes": ["Three bands meet at the conduction bottom, to within 5 meV.", "Two bands meet at the valence top, to within 5 meV.", "The remaining notes are on the crystal's structure and ground state.", "The ground state's band edges weren't searched for again with spin–orbit coupling, so its gap with that may be too wide."]}, "run_times": {"this_property": ["Our DFT code, r²SCAN+rVV10 single point with band energies, 6 runs (16 atoms, 25 k-points): from 9 s (bands at 19 k-points) to 55 s (bands at 320 k-points) on 16 vCPUs (Intel Xeon), summing to 3.4 min.", "BoltzTraP2, band interpolation and Boltzmann transport (16 atoms, 6 bands, 616 irreducible k-points): 15 s on 4 vCPUs (AMD EPYC).", "Together these used 55 vCPU-minutes."]}}